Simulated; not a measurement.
{"formula": "WSeS", "space_group": "P-3m1", "property": "point defect", "of": {"defect": "W vacancy"}, "method": {"name": "HSE06 supercell at one k-point, with the atoms held where r²SCAN+rVV10 left them after a search in PBEsol, and corrected for its size", "program": "VASP 6.6.1, with our DFT code for the band gap and the permittivities, and pydefect 0.10.1 for the correction", "known_error": "This sort of defect wasn't checked systematically, but donors' levels deeper than 0.1 eV were 0.3 eV from measured ones on average, and anion vacancies' 0.5 eV."}, "notes": ["Charges from +2 to −4 were calculated, in a supercell of 54 atoms whose images lie 9.7 Å apart. There, at one mean-value k-point, away from Γ, VASP relaxed 50 defect structures with PBEsol, and then, with r²SCAN+rVV10, the best at each charge that the defect held. A relaxation stops, often at its first step in the second functional, once it is predicted to gain under 4 meV more in the first or 8 meV in the second, and that gain is counted. One that runs out of steps may have up to 50 meV left. The size correction (after Kumagai and Oba) uses a static permittivity of 5.9 to 14.1 by axis."], "caution": "Some of these results are doubtful; see the notes after them.", "structure": {"cell": {"a": 3.234, "c": 12.83}, "sites": [["W", "2d", "1/3", "2/3", 0.2402], ["Se", "2d", "1/3", "2/3", 0.6274], ["S", "2d", "1/3", "2/3", 0.879]], "relaxed_in": "r²SCAN+rVV10", "starting_structure": "a calculated one from the Materials Project"}, "values": {"host_band_gap_eV": 1.39, "stable_charges": [0, -1, -2], "transition_levels": [{"charges": "0/-1", "above_valence_band_eV": 0.46, "below_conduction_band_eV": 0.93}, {"charges": "-1/-2", "above_valence_band_eV": 1.02, "below_conduction_band_eV": 0.37}]}, "ground_state": {"method": "r²SCAN+rVV10", "program": "our DFT code", "energy_above_hull_meV_per_atom": 11, "magnetic_order": "none"}, "notes_on_the_results": {"notes": ["VASP then ran HSE06 on six of the defect's structures and on the perfect cell, with the atoms held. Those are the states that were stable in r²SCAN or might become so, and the hybrid hasn't tested any other charge. The valence-band top is the perfect cell's highest level, moved by r²SCAN's step from its k-point to the true top, and the gap of 1.4 eV is HSE06's by our DFT code. These values leave out spin–orbit coupling, which narrows the ground state's gap by 0.05 eV.", "As the Fermi level rises through the gap, the defect's charge goes from 0 to −1, then −2. (0/−1) lies 0.46 eV above the valence-band top and 0.93 eV below the conduction-band bottom. (−1/−2) lies 1.02 eV above the valence-band top and 0.37 eV below the conduction-band bottom. No positive state was found to be stable in the gap (though the crossing (+1/0) lies only 0.12 eV inside the valence band).", "Counting from the valence-band top, the study from r²SCAN+rVV10's energies, in the same gap, has (0/−1) at 0.44 eV; (−1/−2) at 0.94 eV; (−2/−3) at 1.39 eV.", "At a charge of −2, its 3 nearest S (at first 2.41 Å away) move by under 0.05 Å on average, and its 3 nearest Se (at first 2.52 Å away) move by up to 0.1 Å outwards and 0.3 Å inwards. At a charge of −1, with one unpaired electron and 62% of the atoms' spin on three W, its 3 nearest S (at first 2.41 Å away) move by up to 0.1 Å outwards and 0.1 Å inwards, and its 3 nearest Se (at first 2.52 Å away) move by up to 0.1 Å outwards and 0.3 Å inwards. At a charge of 0, its 3 nearest S (at first 2.41 Å away) move by up to 0.2 Å outwards and 0.1 Å inwards, and its 3 nearest Se (at first 2.52 Å away) move by up to 0.1 Å outwards and 0.3 Å inwards.", "At a charge of −2 or above, the vacancy's holes can bond the anions around it in many ways. So further starting structures brought those anions together, or moved one towards the empty site. The most promising new structures, if any, were also relaxed in r²SCAN+rVV10, and count where it finds them clearly lower. A still lower one isn't ruled out. Not every starting structure settled in the search for a distortion that traps a hole at a charge of −4, so a lower state at a charge of −3 may have been missed.", "The remaining notes are on the crystal's structure and ground state.", "Only estimates put some other structures of this formula higher, so one may still be lower. They rest on stored DFT results in VASP's r²SCAN+rVV10, shifted by a fit to the scale of our DFT code's r²SCAN+rVV10. Only the shift depends on structures that a learned potential relaxed.", "At its size, the gap in r²SCAN+rVV10 is typically 20 to 40% too narrow, by our tests, and can be under half the real one."]}, "run_times": {"this_property": ["Our DFT code, r²SCAN single point, 2 runs (6 atoms): 6 s (98 k-points) and 8 s (432 k-points) on 4 vCPUs (AMD EPYC).", "Our DFT code, r²SCAN single point with band energies, 4 runs (6 atoms): from 5 s (225 k-points, bands at 4 k-points) to 11 s (98 k-points, bands at 96 k-points) on 4 vCPUs (AMD EPYC), summing to 30 s.", "Our DFT code, HSE06 single point with band energies (6 atoms, 225 k-points, bands at 4 k-points): 71 s on 16 vCPUs (Intel Xeon).", "Our DFT code, r²SCAN DFPT Γ-point phonons, permittivity and Born charges with their ground state (6 atoms, 225 k-points, further k-points of its own for the field's response): 32 s on 4 vCPUs (AMD EPYC 9R45).", "pydefect, finite-size charge corrections, 56 runs: 2 to 4 s each on 4 vCPUs, summing to 2.6 min.", "Its runs, timed or not, include those on the perfect crystal, and the semilocal search for the defect's structures."]}}